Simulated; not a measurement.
{"material": "rutile TiO₂ with 2 Y for Ti and 1 O vacancy in 8 formula units, in the lowest arrangement found, as a (001) film at +2% biaxial strain", "wanted": "its permittivity, soft modes and gap, as a capacitor's dielectric", "series": ["rutile TiO₂ with 2 M for Ti and 1 O vacancy in 8 formula units, in the lowest arrangement found, as a (001) film at +2% biaxial strain: M changes", "rutile TiO₂ with 2 Y for Ti and 1 O vacancy in 8 formula units, in the lowest arrangement found, as a (hkl) film at +2% biaxial strain: the film's plane changes", "rutile TiO₂ with 2 Y for Ti and 1 O vacancy in 8 formula units, in the lowest arrangement found, as a (001) film under biaxial strain: the strain changes"], "method": "Plane-wave PAW DFT in VASP 6.6.1 (a patched build, r10), at 0 K and without spin, in a neutral periodic cell, Ti₆Y₂O₁₅. It has a cutoff of 600 eV, mostly the GW potentials, a correction for Pulay stress, and 16 k-points, moved a quarter of a step off Γ. The learned potential PET-MAD relaxed all 16 distinct arrangements of the added and missing atoms, and the film keeps the stress-free cell's. It then searched for distortions from 33 shaken starts, and PBEsol relaxed its lowest minimum. The arrangements had two searches, of which the second and longer favoured symmetric ones, and replaced the first only if PBEsol put it 3 meV per formula unit lower. As the cell repeats, its added Y atoms form endless sheets of sites under 4.7 Å apart. Each functional relaxed the atoms and the lattice itself, and went on downhill wherever a vibration at Γ was unstable, alone or with a strain, whose stiffness was taken from the learned potential. So only distortions with this cell's period were tried. The film is a bulk cell with no surfaces, which can stretch and shear out of its plane. Its strain is counted from the stress-free cell's lattice in the same functional, with the shear that its dopants' order gives it, and is positive in tension. Force constants are by central differences: along all 66 directions in PBEsol, and along the soft and polar ones (9 in r²SCAN+rVV10 and 10 in the LDA) in the others, with PBEsol's between the rest. Optical permittivities and Born charges are by perturbation theory, which VASP doesn't have for meta-GGAs. So each permittivity that is labelled r²SCAN+rVV10 has that functional's structure and forces, but PBEsol's optical part and Born charges on that structure. For fields of 1 MV/cm, the atoms are relaxed at fixed strain under the field's forces on their zero-field Born charges, with the symmetry that the field leaves. Gaps are on a finer mesh through Γ. A hybrid's is for the r²SCAN+rVV10 structure, as PBEsol's gap there plus the hybrid's change from it on a coarse mesh. The dielectric-dependent hybrid is PBE0 with its share of exact exchange set to 1 over PBEsol's mean optical permittivity there.", "definitions": "Permittivities are relative and at fixed strain, for one domain with classical ions at 0 K, and have no part from moving walls, hopping defects or carriers. a, b and c are the conventional axes of the ideal rutile structure, as this cell deforms them. Where it shears them, values along a, b and c are along the three perpendicular directions that lie nearest to them. A mean is a third of the trace. A numerical range is for every force constant being 0.1 eV/Å² stiffer or softer, and a permittivity is given as over a value where a direction that carries a dipole is too flat to resolve. The permittivity between two fields is the change in electric displacement over the change in field, each applied to the relaxed cell. An axis's soft mode is the lowest transverse vibration that gives at least a tenth of the ions' permittivity along it, or else the one that gives most. Where several give about a tenth, a slight change in the forces can change which that is. Even with no strain, a film's plane can split equal vibrations, and so their share. A negative frequency is an imaginary one. A polar distortion is one that allows a polarisation which the ions on their ideal sites wouldn't, and may be only a dopant's off-centring. Shifts are from the nearest ideal sites, less the anions' mean shift. Their polarisation has no part from the electrons, and includes that of the atoms that move around a dopant or vacancy, which isn't ferroelectricity. Space groups hold within 0.012 Å, and coordinations are Hoppe's effective ones. A cell's framework is the bonds of the cations on Ti's sites, up to 1.3 times each one's mean length. The cell counts as its phase while it keeps most of the ideal framework's bonds, gains few others, and keeps roughly its shape, so it may be tilted, distorted, or rebuilt around a dopant.", "known_errors": ["Against measurements, where the first method is judged by marks that were set beforehand. In these checks alone, a cell with any polar distortion counts as having a 1/ε of 0, since none of the measured crystals is ferroelectric.", "1/ε of rutile, anatase, SnO₂ and GeO₂ at room temperature, in r²SCAN+rVV10, PBEsol and the LDA: 7 values are off by a mean 27%, 31% and 21%, or with signs −23%, −31% and −19% (mark 20%). That misses.", "1/ε of rutile, titanates and BaZrO₃ under 50 K, in r²SCAN+rVV10, PBEsol and the LDA: 6 values are off by a mean 32%, 49% and 31%, or with signs −27%, −49% and −2.7% (mark 20%). That misses.", "1/ε between undoped oxides or their axes, in r²SCAN+rVV10, PBEsol and the LDA: 20 changes are off by 23%, 24% and 26% of their mean size (mark 50%); the sign is right in 20, 20 and 20 of 20 (mark 80%). That passes. Scored again afterwards, with each polar cell's own permittivity: 20 changes are off by 24%, 26% and 26% of their mean size; the sign is right in 20, 19 and 20 of 20.", "1/ε with doping or alloying, in rutile, perovskites and MgO, where Al in rutile has only a sign, in r²SCAN+rVV10, PBEsol and the LDA: 7 changes are off by 132%, 122% and 136% of their mean size (mark 50%); the sign is right in 8, 5 and 7 of 10 (mark 80%). That misses. Scored again afterwards, with each polar cell's own permittivity: 7 changes are off by 62%, 72% and 63% of their mean size; the sign is right in 8, 6 and 7 of 10.", "Anatase's soft mode under strain, with no measurement on strained rutile, in r²SCAN+rVV10, PBEsol and the LDA: 3 changes are off by 113%, 121% and 62% of their mean size (mark 50%); the sign is right in 3, 3 and 3 of 3 (mark 100%). That misses.", "SrTiO₃'s permittivity between ±1 MV/cm at room temperature, from a fit that is probably extrapolated, and which of two directions in rutile a field lowers more, in r²SCAN+rVV10, PBEsol and the LDA: 1 value is off by 39%, 54% and 17%, or with signs 39%, 54% and 17% (mark 30%); the sign is right in 1, 1 and 1 of 1 (mark 100%). That misses.", "Undoped oxides' soft modes at room temperature, in r²SCAN+rVV10, PBEsol and the LDA: 11 values are off by a mean 17%, 27% and 15%, or with signs −14%, −27% and −9% (mark 15%). That misses.", "Lattice constants from rutile to RuO₂, IrO₂ and SnO₂, in r²SCAN+rVV10, PBEsol and the LDA: 6 changes are off by 10%, 17% and 16% of their mean size (mark 20%); the sign is right in 6, 6 and 6 of 6 (mark 100%). That passes.", "Undoped oxides' lattice constants at room temperature, in r²SCAN+rVV10, PBEsol and the LDA: 12 values are off by a mean 0.2%, 0.3% and 1.2%, or with signs −0.2%, −0.3% and −1.2% (mark 0.5%). That passes.", "Undoped oxides' optical permittivity, which for the first method is PBEsol's on its structure, in r²SCAN+rVV10, PBEsol and the LDA: 7 values are off by a mean 15%, 16% and 15%, or with signs 15%, 16% and 15% (mark 10%). That misses.", "Undoped oxides' gaps, mostly optical ones, in HSE06, the dielectric-dependent hybrid, r²SCAN+rVV10, PBEsol and the LDA: 18 values are off by a mean 8%, 6%, 29%, 42% and 40%, or with signs −2.6%, 3.0%, −29%, −42% and −40% (mark 10%); 11 changes are off by 38%, 20%, 38%, 48% and 43% of their mean size (mark 50%); the sign is right in 10, 11, 10, 9 and 10 of 11 (mark 80%). That passes.", "Undoped rutile TiO₂ is much too soft here. Its permittivity in r²SCAN+rVV10 is about 270 along a and 440 along c, against a measured 90 and 167 at room temperature, and 115 and 251 at 4 K (Samara and Peercy). So it probably turns polar too readily with strain or dopants. In PBEsol even the stress-free crystal distorts, by its vibration at (½, ½, ¼), which the real one doesn't.", "A ferroelectric cell's permittivity is that of one frozen domain. So a dopant or strain that makes it more polar can lower it here, and yet raise it at room temperature, by bringing the Curie point nearer. No such permittivity has a check against measurements.", "A finer k-mesh moved a soft mode's force constant by up to 0.1 eV/Å² in rutile, anatase and SrTiO₃, which is about 3% of a permittivity of 100, and 30% of one of 1,000. Equivalent axes can differ by as much. Four cases were repeated whole on finer meshes, which moved their gaps by under 1%.", "In the first 63 repeats in Quantum ESPRESSO, with other potentials, PBEsol's 1/ε differed by a median 3%. Soft crystals differed more: KTaO₃'s permittivity was about 330 here and 2,500 there, and BaO's 109 and 75.", "A doped cell is one arrangement, and not an average over them. So the arrangement, and the cell's shape, can decide the sign of a change, and of a trend with the share.", "The learned potential slightly favours polar forms. Of the first 135 cells that were searched again from another seed, two ended lower, by 1 and 4 meV per formula unit. "], "static_permittivity_normal_to_the_film": {"r²SCAN+rVV10": 39.3, "PBEsol": 39.8, "LDA": 35.6}, "static_permittivity_along_a_b_c": {"r²SCAN+rVV10": [35.9, 35.9, 39.3], "PBEsol": [38.5, 38.5, 39.8], "LDA": [33.2, 33.1, 35.6]}, "mean_static_permittivity": {"r²SCAN+rVV10": 37.0, "PBEsol": 38.9, "LDA": 34.0}, "principal_static_permittivities": {"r²SCAN+rVV10": [13.5, 39.3, 58.2], "PBEsol": [14.1, 39.8, 63.0], "LDA": [13.6, 35.6, 52.7]}, "optical_permittivity_along_a_b_c": {"PBEsol on the r²SCAN+rVV10 structure": [5.29, 5.29, 5.89], "PBEsol": [5.26, 5.26, 5.89], "LDA": [5.36, 5.36, 5.98]}, "normal to the film": {"static_permittivity's_numerical_range": {"r²SCAN+rVV10": [38.6, 40.1], "PBEsol": [39.1, 40.6], "LDA": [35.1, 36.1]}, "permittivity_between_fields_of_±1_MV_per_cm": {"r²SCAN+rVV10": 39.3, "PBEsol": 39.7, "LDA": 35.4}, "polarisation_gained_in_each_field_uC_per_cm2": {"r²SCAN+rVV10": [3.39, 3.39], "PBEsol": [3.42, 3.42], "LDA": [3.05, 3.05]}, "energy_stored_in_each_field_J_per_cm3": {"r²SCAN+rVV10": [1.69, 1.69], "PBEsol": [1.7, 1.7], "LDA": [1.52, 1.52]}}, "soft_mode_along_a_b_c_per_cm": {"r²SCAN+rVV10": [212, 212, 135], "PBEsol": [205, 205, 134], "LDA": [219, 219, 142]}, "its_share_of_the_ions'_permittivity": {"r²SCAN+rVV10": [0.54, 0.54, 0.22], "PBEsol": [0.57, 0.57, 0.2], "LDA": [0.31, 0.31, 0.14]}, "the_cell's_lowest_and_highest_optical_vibration_per_cm": {"PBEsol": [63, 796]}, "gap_eV": {"r²SCAN+rVV10": 2.95, "PBEsol": 2.58, "LDA": 2.55, "HSE06": 4.16, "dielectric-dependent hybrid": 4.25}, "dielectric-dependent_hybrid's_share_of_exact_exchange": 0.182, "space_group": {"r²SCAN+rVV10": "Imm2, whose arrangement is itself polar", "PBEsol": "Imm2, whose arrangement is itself polar", "LDA": "Imm2, whose arrangement is itself polar"}, "a_b_c_A": {"r²SCAN+rVV10": [4.841, 4.841, 3.1], "PBEsol": [4.852, 4.852, 3.083], "LDA": [4.798, 4.798, 3.064]}, "angles_deg": {"r²SCAN+rVV10": [90.0, 90.0, 83.9], "PBEsol": [90.0, 90.0, 83.7], "LDA": [90.0, 90.0, 84.1]}, "volume_per_formula_unit_A3": {"r²SCAN+rVV10": 36.13, "PBEsol": 36.08, "LDA": 35.08}, "mean_polar_shift_of_Ti_along_a_b_c_A": {"r²SCAN+rVV10": [0.081, 0.081, 0.0], "PBEsol": [0.081, 0.081, 0.0], "LDA": [0.075, 0.075, 0.0]}, "polarisation_of_the_ions'_shifts_by_formal_charges_uC_per_cm2": {"r²SCAN+rVV10": 8.5, "PBEsol": 7.8, "LDA": 7.7}, "as_a_film": {"normal_along_a_b_c": [0.0, 0.0, 1.0], "mean_stress_in_the_plane_GPa": {"r²SCAN+rVV10": 4.7, "PBEsol": 4.3, "LDA": 4.7}, "energy_over_the_stress-free_cell_meV_per_formula_unit": {"r²SCAN+rVV10": 21.4, "PBEsol": 19.3, "LDA": 21.0}}, "what_explains_them_in_r²SCAN+rVV10": {"by_element": {"Ti": {"mean_bond_A": 1.916, "shortest_bond_A": 1.76, "coordination": 4.9, "largest_shift_A": 0.48, "mean_PBEsol_born_charge_along_a_b_c_e": [5.12, 5.12, 5.93]}, "Y": {"mean_bond_A": 2.246, "shortest_bond_A": 2.199, "coordination": 5.8, "largest_shift_A": 0.2, "mean_PBEsol_born_charge_along_a_b_c_e": [3.97, 3.97, 4.77]}, "O": {"largest_shift_A": 0.26, "mean_PBEsol_born_charge_along_a_b_c_e": [-2.58, -2.58, -3.01]}}, "framework's_bonds": {"ideal": 45, "lost": 1, "new": 0}, "cations_on_the_sites_beside_each_anion_vacancy": ["Ti Ti Ti"], "valence_edge": {"over_the_mean_potential_at_the_oxygen_cores_eV": 122.39, "elements'_shares": {"O": 0.99}}, "conduction_edge": {"over_the_mean_potential_at_the_oxygen_cores_eV": 125.34, "elements'_shares": {"Ti": 0.93, "O": 0.05}}}, "changes": {"from": "rutile TiO₂ with 2 Y for Ti and 1 O vacancy in 8 formula units, in the lowest arrangement found, as a (001) film at 0% biaxial strain", "1000 over the static permittivity normal to the film": {"r²SCAN+rVV10": 2.9, "PBEsol": 3.0, "LDA": 2.9, "methods_agree_on_the_sign": "yes"}, "1000 over the mean static permittivity": {"r²SCAN+rVV10": -2.1, "PBEsol": -2.6, "LDA": -1.4, "methods_agree_on_the_sign": "yes"}, "the permittivity between fields of ±1 MV/cm normal to the film": {"r²SCAN+rVV10": -5.1, "PBEsol": -5.7, "LDA": -4.1, "methods_agree_on_the_sign": "yes"}, "the gap, in eV": {"r²SCAN+rVV10": -0.01, "PBEsol": 0.01, "LDA": 0.01, "HSE06": -0.02, "dielectric-dependent hybrid": -0.01, "methods_agree_on_the_sign": "too close to tell"}}, "r²SCAN+rVV10_structure": {"cell_A": [[5.093, 5.093, 0.0], [4.576, -4.576, 0.0], [-4.834, -0.258, -6.201]], "fractional_positions": {"Ti": "0.3585 0.8922 0.7844; 0.0741 0.6078 0.2156; 0.8798 0.3666 0.7333; 0.3105 0.2500 0.5000; 0.6465 0.1334 0.2667; 0.8155 0.7500 0.5000", "Y": "0.9707 0.0003 0.0007; 0.4700 0.4997 0.9993", "O": "0.3725 0.1459 0.7179; 0.3725 0.5720 0.7179; 0.0698 0.7500 0.5000; 0.1546 0.3541 0.2821; 0.1546 0.9280 0.2821; 0.1529 0.4952 0.9904; 0.8561 0.0581 0.7159; 0.8561 0.6578 0.7159; 0.5604 0.2500 0.5000; 0.9237 0.2500 0.5000; 0.6402 0.4419 0.2841; 0.3062 0.9996 0.9992; 0.6625 0.0048 0.0096; 0.6402 0.8422 0.2841; 0.8071 0.5004 0.0008"}}, "run_times": ["a search with the learned potential PET-MAD, 2 runs (23 atoms): 62 to 112 s each on 16 vCPUs (AMD EPYC).", "a search with the learned potential PET-MAD (23 atoms): 186 s on 32 vCPUs (AMD EPYC).", "PBEsol relaxation in VASP, 4 runs (23 atoms): 214 to 345 s each on 16 vCPUs (AMD EPYC).", "PBEsol forces on displaced atoms in VASP, 8 runs (23 atoms): 739 to 1,573 s each on 16 vCPUs (AMD EPYC, Intel Xeon).", "r²SCAN+rVV10 relaxation in VASP, 2 runs (23 atoms): 1,190 to 1,273 s each on 16 vCPUs (AMD EPYC).", "PBEsol permittivity and Born charges by perturbation theory in VASP, 3 runs (23 atoms): 1,175 to 1,563 s each on 16 vCPUs (AMD EPYC, Intel Xeon).", "r²SCAN+rVV10 forces on displaced atoms in VASP, 7 runs (23 atoms): 641 to 1,037 s each on 16 vCPUs (AMD EPYC).", "r²SCAN+rVV10 relaxation under constant forces in VASP (23 atoms): 1,587 s on 16 vCPUs (Intel Xeon).", "r²SCAN+rVV10 levels on a fine mesh in VASP (23 atoms): 572 s on 16 vCPUs (Intel Xeon).", "PBEsol relaxation under constant forces in VASP (23 atoms): 273 s on 16 vCPUs (AMD EPYC).", "PBEsol levels on a fine mesh in VASP, 3 runs (23 atoms): 378 to 451 s each on 16 vCPUs (AMD EPYC).", "LDA relaxation in VASP, 2 runs (23 atoms): 249 to 326 s each on 16 vCPUs (AMD EPYC).", "LDA forces on displaced atoms in VASP, 3 runs (23 atoms): 268 to 1,007 s each on 16 vCPUs (AMD EPYC).", "LDA permittivity and Born charges by perturbation theory in VASP (23 atoms): 1,265 s on 16 vCPUs (Intel Xeon).", "LDA relaxation under constant forces in VASP (23 atoms): 682 s on 16 vCPUs (AMD EPYC).", "LDA levels on a fine mesh in VASP (23 atoms): 252 s on 16 vCPUs (AMD EPYC).", "HSE06 single point in VASP, 2 runs (23 atoms): 675 to 970 s each on 32 vCPUs (AMD EPYC).", "dielectric-dependent hybrid single point in VASP (23 atoms): 615 s on 32 vCPUs (Intel Xeon)."]}